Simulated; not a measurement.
{"formula": "Ni2MnGa", "space_group": "Fm-3m", "property": "the thermal expansion, the Grüneisen parameter, and the volume and bulk modulus when warm", "method": {"name": "quasi-harmonic phonons, starting from the crystal as relaxed in r²SCAN", "program": "The DFT code; the learned potential PET-OMat; the learned potential PET-MAD", "settings": {"functional": "r2SCAN", "axes": false}, "run_in": "r²SCAN", "in_general": "Phonons at a few wavevectors are calculated with the crystal pulled and pushed, after relaxing it in the chosen functional. Grüneisen's relation gives the expansion, at the volume of 0 K. Further anharmonicity and magnetic disorder are left out. For 50 simple crystals at 300 K, PBEsol and r²SCAN were typically 5–10% off measurement, and one time in ten a quarter off (Adachi, 2009; Corruccini and Gniewek, 1961; others). The DFT code gives the forces and stresses. Our own scripts take the compliance and the phonons by finite differences, and sum over the modes. Learned potentials, on structures that they relaxed, usually guide the choice of wavevectors and swelling.", "caveats": ["Here the full approximation takes each frequency as a straight line in the strain. In our test on seven cubic crystals, a fifth to a third of its rise over the first-order value came from that simplification."]}, "caution": "Some of these results are doubtful; see the notes after them.", "values": {"mean_linear_thermal_expansion_at_300_K_by_r²SCAN_in_10⁻⁶/K": null, "mean_linear_thermal_expansion_from_300_to_1000_K_by_r²SCAN_in_10⁻⁶/K": null, "mean_Grüneisen_parameter_at_300_K_by_r²SCAN": null, "thermal_pressure_coefficient_at_300_K_by_r²SCAN_in_MPa/K": null, "Reuss_bulk_modulus_at_300_K_by_r²SCAN_in_GPa": null, "heat_capacity_at_constant_pressure_at_300_K_by_r²SCAN_in_J/(K·mol_of_atoms)": null, "volume_at_300_K_with_vibrations_by_r²SCAN_in_Å³_per_atom": null, "mean_linear_thermal_expansion_at_300_K_in_the_full_quasi-harmonic_approximation_by_r²SCAN_in_10⁻⁶/K": null, "share_of_the_positive_part_of_the_expansion_at_300_K_that_modes_with_a_negative_Grüneisen_parameter_cancel_by_r²SCAN_in_%": null}, "structure": {"cell": {"a": 5.769}, "sites": [["Ni", "8c", 0.25, 0.25, 0.25], ["Mn", "4a", 0, 0, 0], ["Ga", "4b", 0.5, 0.5, 0.5]], "relaxed_in": "r²SCAN", "starting_structure": "a calculated one from the Materials Project"}, "notes_on_the_results": {"notes": ["Thermal expansion, quasi-harmonic to first order, in the DFT code with r²SCAN. The expansion isn't settled, since in the learned potential PET-OMat, which relaxes the structure in place of DFT, the crystal has an imaginary mode of 19i cm⁻¹ at rest or under a slight strain, and in DFT a shear, with a strain of up to 15%, lowers its energy by only 4.9 meV per atom with nothing relaxed. With little or no gap, the k-points can feign a fall of several meV per atom, and this tool trusts one only from 10, so whether the crystal is unstable isn't known. The numbers that follow may be far off, and aren't counted as results. The phonons are frozen waves at 5 special wavevectors, in supercells of up to 16 atoms, with the crystal pulled and pushed by up to 0.8%. As a check, a set that samples the zone more coarsely (3 special wavevectors, in supercells of up to 16 atoms) gives a mean coefficient of 11.4 × 10⁻⁶/K and a mean Grüneisen parameter of 1.69. Both sets were chosen from the lattice alone, since none of the learned potentials could guide the choice.", "At 300 K the mean linear coefficient is 11.5 × 10⁻⁶/K. The mean coefficient is 6.8 at 100 K, 10.5 at 200 K, 11.9 at 400 K, 12.1 at 500 K, 12.3 at 700 K, 12.5 at 1000 K and 12.6 at 1300 K, and averages 12.2 from 300 to 1000 K. The modes and the stiffness are kept as at 0 K, so a real crystal's coefficient usually rises further when hot.", "At 300 K the coefficient is the mean Grüneisen parameter, 1.70, times the heat capacity, 3.26 J/(K cm³), over three times the bulk modulus, 161.0 GPa by Reuss's bound, all at the volume that zero-point motion gives at 0 K. The first two multiply to the thermal pressure coefficient, by which the pressure rises at fixed volume: 5.55 MPa/K. The full quasi-harmonic approximation, which lets the crystal soften as it swells, gives 12.2 × 10⁻⁶/K, which is no surer. Here the full approximation takes each frequency as a straight line in the strain. In our test on seven cubic crystals, a fifth to a third of its rise over the first-order value came from that simplification.", "The lowest third of the modes, at 118 cm⁻¹ on average and with 54% of their kinetic energy on Ni, have a Grüneisen parameter of 1.42, and add 3.3 × 10⁻⁶/K to the mean coefficient. For the middle third (188 cm⁻¹, 56% on Ni) those are 1.84 and 4.1, and for the highest (251 cm⁻¹, 43% on Mn) 1.95 and 4.1. In the coarser set of wavevectors the parameters differ from these by up to 0.03, and the frequencies by up to 1%. The electrons add 0.1 × 10⁻⁶/K to the mean coefficient. No mode at these wavevectors has a negative Grüneisen parameter.", "Zero-point motion changes the static crystal's volume by +0.51%, and warming to 300 K by a further +0.68%, which makes 12.14 Å³ per atom. That takes the bulk modulus from the static crystal's 164.4 GPa to 156.3. The heat capacity at 300 K is 23.7 J/(K·mol of atoms) at constant volume, and 24.1 at constant pressure. Of each, 0.5 is the electrons'.", "The calculated modes' frequencies follow, in cm⁻¹ at the volume of 0 K, with each one's Grüneisen parameter under an even pressure in brackets. At q = (1/4, 1/4, 1/4), which stands for 12.5% of the zone: 2 × 52 (1.20), 142 (1.75), 146 (1.70), 2 × 161 (1.90), 219 (1.91), 2 × 220 (2.08), 253 (1.88), 2 × 257 (1.84). At q = (1/2, 0, 0), which stands for 12.5% of the zone: 2 × 104 (1.65), 122 (2.02), 2 × 136 (1.71), 183 (1.71), 190 (1.94), 2 × 229 (1.98), 254 (1.77), 2 × 261 (1.94). At q = (3/4, 1/4, 1/4), which stands for 37.5% of the zone: 105 (1.33), 111 (1.37), 134 (1.45), 145 (1.75), 167 (1.68), 182 (1.67), 193 (1.85), 210 (1.92), 215 (2.03), 257 (1.94), 265 (1.93), 267 (2.02). At q = (1/2, 1/2, 0), which stands for 25.0% of the zone: 63 (0.39), 124 (1.50), 132 (1.19), 139 (1.45), 177 (1.97), 187 (1.84), 194 (1.95), 204 (1.97), 217 (1.87), 253 (1.97), 263 (1.94), 264 (1.91). At W, which stands for 12.5% of the zone: 127 (1.34), 2 × 129 (1.42), 132 (1.75), 2 × 176 (1.82), 185 (1.54), 199 (1.53), 235 (2.18), 262 (1.96), 2 × 263 (1.95). Here q is in the reciprocal axes of the conventional cell.", "In DFT the crystal is stable at the wavevectors that give these numbers, at the volume that it has at rest. The electrons are smeared by 0.25 eV, which can hide an instability that comes from states near the Fermi level. If it has a very soft mode after all, DFT's wavevectors miss what that adds. Left out are defects, melting and other changes of phase, and any anharmonicity beyond the modes' shift with strain. The spins keep their order at 0 K, so what its loss does to the volume, which makes Invar and other magnets shrink, is left out too. In our test the first-order coefficient in plain r²SCAN was 15% too low for Ti, and 11% for Cu."], "on_the_method": {"caveats": ["If it has a very soft mode after all, DFT's wavevectors miss what that adds. Left out are defects, melting and other changes of phase, and any anharmonicity beyond the modes' shift with strain. The spins keep their order at 0 K, so what its loss does to the volume, which makes Invar and other magnets shrink, is left out too. In our test the first-order coefficient in plain r²SCAN was 15% too low for Ti, and 11% for Cu."]}}, "run_times": {"this_calculation": ["The learned potential PET-OMat, relaxation, and quasi-harmonic phonons in supercells (4-atom unit cell): 38 s on 4 vCPUs (AMD EPYC).", "The learned potential PET-OMat, search for soft phonons and shears in small supercells, with nothing relaxed (4-atom unit cell, 11 irreducible q-points): 25 s on 4 vCPUs (AMD EPYC).", "The learned potential PET-MAD, search for soft phonons and shears in small supercells, with nothing relaxed (4-atom unit cell, 11 irreducible q-points): 38 s on 4 vCPUs (AMD EPYC).", "r²SCAN single point, 7 runs (4 atoms, spin-polarised): from 36 s (14×14×14 k-mesh) to 90 s (16×16×16 k-mesh) on 4 vCPUs (Intel Xeon), summing to 5.5 min.", "r²SCAN single point, 22 runs (16 atoms, spin-polarised): from 69 s (128 k-points) to 3.4 min (160 k-points) on 16 vCPUs, summing to 49 min.", "Together these used 13 vCPU-hours."]}}